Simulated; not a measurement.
{"formula": "Y3Ag2Ga4", "space_group": "C2/m", "property": "relaxed structure and formation energy", "method": {"name": "r²SCAN", "program": "dft", "known_error": "On alloys and other crystals with few anions or none in our tests, it missed measured formation enthalpies by 0.05 eV per atom and volumes by 1.5% on average. Its competing phases and elements may have used any of our builds. Put on one zero, their energies agreed within 0.13 meV per atom in nine of ten, but about one magnetic run in fifty ended in another state."}, "notes": ["A learned potential took the relaxation's first steps, and DFT finished it. No distortion of lower symmetry was looked for, except any that an order of spins or orbitals brings, so the crystal may be unstable against one.", "The hull is built from a list of measured and predicted phases of these elements, in the same method. Most of those were relaxed by a learned potential and then loosely by DFT, which in a few left the potential's cell as it was.", "In our tests the cohesive energies of 22 transition metals missed by 0.4 eV per atom on average, and a compound carries its elements' errors in proportion.", "The states at the Fermi level are averaged over about 0.1 eV.", "A label such as Y1 counts that element's sites, in the structure's order.", "The formation energy is relative to hcp Y (ferromagnetic in r²SCAN, unlike the real metal; the moments lower that metal by about 40 meV per Y atom), fcc Ag and α-Ga.", "Our list of phases has no other structure of this formula, so none was compared."], "values": {"formation_energy_eV_per_atom": -0.616, "energy_above_hull_meV_per_atom": 24, "cohesive_energy_eV_per_atom": 3.89, "band_gap_eV": 0.0, "states_at_fermi_level_per_eV_per_atom": 0.41, "unenhanced_sommerfeld_coefficient_mJ_per_K2_per_mol_of_atoms": 0.96, "density_g_per_cm3": 6.75, "volume_Å3_per_atom": 20.82, "magnetic_order": "none", "dimensions_of_bonding": 3, "is_polar": false, "nearest_neighbours_Å": {"Ga–Ga": 2.57, "Ag–Ga": 2.61, "Y–Ga": 3.02}, "neighbours": {"Y1": "8 Ga (2 at 3.02, 2 at 3.06 and 4 at 3.29 Å), 4 Ag at 3.10 Å and 2 Y at 3.57 Å", "Y2": "8 Ga at 3.06 to 3.31 Å, 4 Ag (1 at 3.08, 2 at 3.18 and 1 at 3.19 Å) and 2 Y at 3.57 Å", "Ag": "3 Ga at 2.61 Å and 6 Y at 3.08 to 3.19 Å", "Ga1": "2 Ga at 2.57 and 3.13 Å, 2 Ag at 2.61 Å and 6 Y at 3.02 to 3.27 Å", "Ga2": "1 Ag at 2.61 Å, 3 Ga (2 at 2.63 and 1 at 3.13 Å) and 6 Y (3 at 3.06, 2 at 3.29 and 1 at 3.31 Å)"}, "lowest_mixture_of_other_formulas": [{"formula": "YAgGa", "space_group": "Imm2", "share_of_atoms": 0.667, "formation_energy_eV_per_atom": -0.573, "structure_is_by_analogy": true}, {"formula": "YGa2", "space_group": "P6/mmm", "share_of_atoms": 0.333, "formation_energy_eV_per_atom": -0.773, "structure_is_from": "the Materials Project"}], "energy_above_that_mixture_meV_per_atom": 24}, "structure": {"cell": {"a": 10.646, "b": 4.506, "c": 8.488, "beta": 113.02}, "sites": [["Y", "2a", 0, 0, 0], ["Y", "4i", 0.33, 0, 0.3405], ["Ag", "4i", 0.3955, 0, 0.728], ["Ga", "4i", 0.0331, 0, 0.3697], ["Ga", "4i", 0.2584, 0, 0.9247]], "relaxed_in": "r²SCAN", "before_relaxation": {"source": "a calculated one from the Alexandria database", "space_group": "C2/m", "cell": {"a": 10.681, "b": 4.555, "c": 8.571, "beta": 113.79}, "sites": [["Y", "2a", 0, 0, 0], ["Y", "4i", 0.3304, 0, 0.3398], ["Ag", "4i", 0.3951, 0, 0.7277], ["Ga", "4i", 0.0344, 0, 0.3706], ["Ga", "4i", 0.2584, 0, 0.9247]]}}, "notes_on_the_results": {"notes": ["The relaxed crystal is itself among the listed phases, one from Alexandria.", "No lower state came from starting with parallel or opposed spins."]}, "run_times": {"relaxation_and_ground_state": ["The learned potential PET-MAD, first guess at the structure, which DFT may not use (9 atoms): 11 s on 4 vCPUs (AMD EPYC).", "r²SCAN single point, 4 runs (9 atoms): from 13 s (64 k-points, spin-polarised) to 16 s (192 k-points, light settings) on 4 vCPUs, summing to 55 s.", "r²SCAN single point, 9 runs: from 8 s (9 atoms, 192 k-points, spin-polarised, light settings) to 22 s (18 atoms, 120 k-points, spin-polarised, light settings) on 16 vCPUs (AMD EPYC), summing to 1.9 min.", "r²SCAN relaxation, 2 runs (9 atoms): 14 s (240 k-points, 6 steps) and 16 s (480 k-points, 4 steps) on 16 vCPUs (AMD EPYC).", "r²SCAN single point with band energies (9 atoms, 240 k-points, bands at 314 k-points): 19 s on 16 vCPUs (AMD EPYC).", "Together these used 48 vCPU-minutes."]}}